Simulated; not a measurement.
{"formula": "Mo2SeS3", "space_group": "P-6m2", "property": "point defect", "of": {"defect": "Se vacancy"}, "method": {"name": "HSE06 supercell at one k-point, with the atoms held where r²SCAN+rVV10 left them after a search in PBEsol, and corrected for its size", "program": "VASP 6.6.1, with our DFT code for the band gap and the permittivities, and pydefect 0.10.1 for the correction", "known_error": "Seven anion vacancies' levels were 0.5 eV from measured ones on average."}, "caution": "Some of these results are doubtful; see the notes after them.", "values": {"stable_charges": null, "transition_levels": null}, "structure": {"cell": {"a": 3.204, "c": 25.206}, "sites": [["Mo", "1a", 0, 0, 0], ["Mo", "1b", 0, 0, 0.5], ["Mo", "2h", "1/3", "2/3", 0.2456], ["Se", "2h", "1/3", "2/3", 0.4328], ["S", "2g", 0, 0, 0.1843], ["S", "2g", 0, 0, 0.307], ["S", "2h", "1/3", "2/3", 0.0613]], "relaxed_in": "r²SCAN+rVV10", "starting_structure": "a calculated one from the Alexandria database"}, "ground_state": {"method": "r²SCAN+rVV10", "program": "our DFT code", "energy_above_hull_meV_per_atom": 9, "magnetic_order": "none"}, "notes_on_the_results": {"notes": ["Charges from +2 to −2 were calculated, in a supercell of 108 atoms whose images lie 9.6 Å apart. There, at one mean-value k-point, away from Γ, VASP relaxed nine defect structures with PBEsol, and then, with r²SCAN+rVV10, the best at each charge that the defect held. A relaxation stops, often at its first step in the second functional, once it is predicted to gain under 4 meV more in the first or 8 meV in the second, and that gain is counted. One that runs out of steps may have up to 50 meV left. The size correction (after Kumagai and Oba) uses a static permittivity taken as 6.1 to 15.4 by axis. In our DFT code's perturbation theory with r²SCAN a polar vibration is too near zero in frequency to fix the permittivity, and that vibration is taken as real and very soft.", "VASP then ran HSE06 on three of the defect's structures and on the perfect cell, with the atoms held. Those are the states that were stable in r²SCAN or might become so, and the hybrid hasn't tested any other charge. The valence-band top is the perfect cell's highest level, moved by r²SCAN's step from its k-point to the true top, and the gap of 1.2 eV is HSE06's by our DFT code.", "Its levels in HSE06 aren't settled, since not every run finished soundly.", "Counting from the valence-band top, the study from r²SCAN+rVV10's energies, in the same gap, has (0/−2) at 1.08 eV. Not all of that study's levels are settled.", "These further numbers aren't settled. By HSE06's own states, at 0 and −1, the charge is 0 throughout the gap.", "The remaining notes are on the crystal's structure and ground state.", "The crystal's relaxation began in space group P3m1 with 12 atoms in the primitive cell, and ended within 0.03 Å of the higher symmetry of space group P-6m2.", "At its size, the gap in r²SCAN+rVV10 is typically 20 to 40% too narrow, by our tests, and can be under half the real one."]}, "run_times": {"this_property": ["Our DFT code, r²SCAN single point, 2 runs (12 atoms): 6 s (49 k-points) and 17 s (288 k-points) on 4 vCPUs (AMD EPYC).", "Our DFT code, r²SCAN single point with band energies (12 atoms, 200 k-points, bands at 91 k-points): 9 s on 16 vCPUs (AMD EPYC).", "Our DFT code, r²SCAN single point with band energies, 2 runs (12 atoms): 15 s (200 k-points, bands at 13 k-points) and 17 s (162 k-points, bands at 4 k-points) on 4 vCPUs (AMD EPYC).", "Our DFT code, HSE06 single point with band energies (12 atoms, 162 k-points, bands at 2 k-points): 2.5 min on 16 vCPUs (AMD EPYC).", "Our DFT code, HSE06 single point (12 atoms, 162 k-points): 1.8 min on 16 vCPUs (AMD EPYC).", "Our DFT code, r²SCAN DFPT Γ-point phonons, permittivity and Born charges with their ground state (12 atoms, 200 k-points, further k-points of its own for the field's response): 71 s on 16 vCPUs (AMD EPYC).", "pydefect, finite-size charge corrections, 10 runs: 2 to 5 s each on 4 vCPUs (AMD EPYC), summing to 37 s.", "Its runs, timed or not, include those on the perfect crystal, and the semilocal search for the defect's structures."]}}